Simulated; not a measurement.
{"formula": "C3H5AgOS2", "space_group": "P2_1/c", "property": "band gap", "method": {"name": "HSE06, without phonons or spin–orbit coupling, but for the values that name the coupling", "program": "dft", "known_error": "In our tests on 80 compounds of Cu or Ag, HSE06 missed the measured gap by 0.35 eV on average, and was usually too narrow."}, "notes": ["HSE06's band edges were sought on its k-mesh, at points where the ground state's bands lie at or near their edges, and where its own levels pointed to a narrower gap. So a place that symmetry doesn't fix is usually taken from those bands, and is only rough.", "Coordinates of k are in the reciprocal axes of the conventional cell."], "values": {"band_gap_eV": 2.79, "gap_type": "direct", "valence_top_at": "near k = (0.41, 0.04, −0.38)", "conduction_bottom_at": "near k = (0.41, 0.04, −0.38)", "least_direct_gap_eV": 2.79, "band_gap_with_spin_orbit_eV": 2.78}, "structure": {"cell": {"a": 12.277, "b": 6.184, "c": 7.672, "beta": 104.67}, "sites": [["Ag", "4e", 0.0821, 0.1237, 0.4255], ["H", "4e", 0.3173, 0.5167, 0.6404], ["H", "4e", 0.393, 0.0119, 0.9732], ["H", "4e", 0.4043, 0.6109, 0.2109], ["H", "4e", 0.4924, 0.6633, 0.0654], ["H", "4e", 0.507, 0.6817, 0.763], ["C", "4e", 0.1963, 0.6508, 0.3005], ["C", "4e", 0.3594, 0.6051, 0.5525], ["C", "4e", 0.4463, 0.7621, 0.6541], ["O", "4e", 0.2753, 0.7376, 0.433], ["S", "4e", 0.0971, 0.6665, 0.6943], ["S", "4e", 0.2014, 0.1131, 0.7432]], "relaxed_in": "r²SCAN+rVV10", "starting_structure": "a measured one from the Crystallography Open Database"}, "ground_state": {"method": "r²SCAN+rVV10", "program": "dft", "energy_above_hull_meV_per_atom": 168, "band_gap_eV": 2.0, "magnetic_order": "none"}, "notes_on_the_results": {"notes": ["The gap with spin–orbit coupling is HSE06's, less the 0.01 eV that the coupling takes from the gap in r²SCAN on this structure.", "The remaining notes are on the crystal's structure and ground state.", "Its volume ends 5% smaller than in the measured structure from which it began. The calculation leaves out thermal and zero-point expansion."]}, "run_times": {"this_property": ["HSE06 single point with band energies (48 atoms, 18 k-points, bands at 9 k-points): 49 s on 32 vCPUs (AMD EPYC).", "r²SCAN single point, 2 runs (48 atoms): 11 s (18 k-points) and 20 s (72 k-points) on 16 vCPUs (AMD EPYC).", "r²SCAN single point with band energies, 4 runs (48 atoms, 18 k-points): from 15 s (bands at 35 k-points) to 19 s (bands at 47 k-points) on 16 vCPUs (AMD EPYC), summing to 69 s.", "r²SCAN+SOC single point with band energies (48 atoms, 18 k-points, with a search for the band edges over many further k-points): 32 s on 16 vCPUs (AMD EPYC).", "Together these used 61 vCPU-minutes.", "Of these, the runs added for a study of the band edges with spin–orbit coupling (methods run: r²SCAN, r²SCAN+SOC) used 35 vCPU-minutes.", "A calculation may also rest on runs that weren't added for it."]}}